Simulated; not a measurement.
{"formula": "Ag10Si3S11", "space_group": "P-1", "property": "point defect", "of": {"defect": "Ag vacancy", "site": ["Ag", "2i", 0.3916, 0.9674, 0.2989]}, "method": {"name": "r²SCAN supercell at one k-point, searched from several starting structures in PBEsol, corrected for its size, and set against HSE06's band edges", "program": "VASP 6.6.1, with our DFT code for the band edges and the permittivity, and pydefect 0.10.1 for the correction"}, "notes": ["The remaining notes are on the crystal's structure and ground state.", "r²SCAN puts Cu's and Ag's filled d levels too high, so such a compound's gap is typically 0.6 to 1.1 eV too narrow, and can close."], "caution": "The crystal's structure or ground state is in some doubt; see the notes after the results.", "structure": {"cell": {"a": 6.433, "b": 12.389, "c": 13.569, "alpha": 68.7, "beta": 80.06, "gamma": 79.15}, "sites": [["Ag", "2i", 0.0087, 0.2668, 0.3129], ["Ag", "2i", 0.0588, 0.687, 0.4706], ["Ag", "2i", 0.1143, 0.9625, 0.6534], ["Ag", "2i", 0.2051, 0.5852, 0.0357], ["Ag", "2i", 0.2349, 0.4007, 0.8316], ["Ag", "2i", 0.2864, 0.8375, 0.1225], ["Ag", "2i", 0.2851, 0.3615, 0.6297], ["Ag", "2i", 0.3278, 0.0234, 0.9009], ["Ag", "2i", 0.3916, 0.9674, 0.2989], ["Ag", "2i", 0.3367, 0.7308, 0.8108], ["Si", "2i", 0.1938, 0.1793, 0.0639], ["Si", "2i", 0.3024, 0.5137, 0.3021], ["Si", "2i", 0.4845, 0.2094, 0.4604], ["S", "2i", 0.0168, 0.5258, 0.6647], ["S", "2i", 0.0312, 0.3285, 0.1049], ["S", "2i", 0.1053, 0.0175, 0.1782], ["S", "2i", 0.1111, 0.2021, 0.911], ["S", "2i", 0.1945, 0.8639, 0.5141], ["S", "2i", 0.285, 0.1564, 0.609], ["S", "2i", 0.3232, 0.6796, 0.3084], ["S", "2i", 0.3954, 0.1718, 0.3365], ["S", "2i", 0.4704, 0.4962, 0.1577], ["S", "2i", 0.4705, 0.8186, 0.9456], ["S", "2i", 0.4819, 0.3963, 0.4295]], "relaxed_in": "r²SCAN", "starting_structure": "a calculated one from the Materials Project"}, "values": {"host_band_gap_eV": 2.01, "stable_charges": [0, -1], "transition_levels": [{"charges": "0/-1", "above_valence_band_eV": 0.16, "below_conduction_band_eV": 1.85, "kind": "shallow acceptor"}], "formation_energy_with_fermi_level_at_valence_band_top_eV": {"0": 0.65, "-1": 0.81}, "formation_energy_with_fermi_level_in_mid_gap_eV": -0.19, "growth_for_these_energies": {"favours_the_defect": "most", "chemical_potentials_from_elements_at_0_K_eV": {"Ag": -0.28}, "in_equilibrium_with": ["elemental S", "solid SiS₂ from the Materials Project"]}, "opposite_growth": {"chemical_potentials_from_elements_at_0_K_eV": {"Ag": 0.0}, "in_equilibrium_with": ["elemental Ag"], "adds_to_formation_energy_eV": 0.28}}, "ground_state": {"method": "r²SCAN", "program": "our DFT code", "energy_above_hull_meV_per_atom": 0, "magnetic_order": "none"}, "notes_on_the_results": {"notes": ["Charges from +1 to −1 were calculated, in a supercell of 96 atoms whose images lie 12.8 Å apart. There, at one mean-value k-point, away from Γ, VASP relaxed 14 defect structures with PBEsol, and then, with r²SCAN, the best at each charge that the defect held. A relaxation stops, often at its first step in the second functional, once it is predicted to gain under 4 meV more in the first or 8 meV in the second, and that gain is counted. One that runs out of steps may have up to 50 meV left. The size correction (after Kumagai and Oba) uses a static permittivity of 11.3 to 14.7 by axis. Of three sites it is on the one that is lowest at a charge of −1, by 0.06 and 0.21 eV in PBEsol. Its other charges were started only there, and on another site its levels may differ. Of the ten sites that Ag has, only three were calculated.", "Aligned by the mean electrostatic potential, HSE06's valence-band top lies 0.48 eV below r²SCAN's, and its conduction-band bottom 0.15 eV above r²SCAN's, whose gap is 1.38 eV with the supercell's settings. Unless it is said below, a deep level stays put while those edges move, so its depth changes by that edge's shift.", "The level (0/−1) is shallow: no deeper state of its hole was found by a search that began in PBEsol, and a hydrogen-like model with a calculated band mass of 1.9 free-electron masses binds it by roughly 0.16 eV.", "At a charge of −1, its 4 nearest S (at first 2.52 to 2.90 Å away) move by up to 0.2 Å outwards and 0.1 Å inwards, and its nearest Ag (at first 2.96 Å away) moves about 0.05 Å inwards.", "With the Fermi level less than 1.20 eV below the conduction-band bottom its energy is below zero, so it would form until it had pushed the Fermi level back.", "The remaining notes are on the crystal's structure and ground state.", "The crystal's relaxation moved far from the starting structure."], "on_the_method": {"known_error": "This sort of defect wasn't checked systematically, but donors' levels deeper than 0.1 eV were 0.4 eV from measured ones on average, and anion vacancies' 0.6 eV; formation energies were 0.5 eV off for Schottky and Frenkel pairs, nearly all in halides, and a like calculation of neutral oxygen vacancies was 0.8 eV off."}}, "run_times": {"this_property": ["Our DFT code, r²SCAN single point (48 atoms, 12 k-points): 7 s on 16 vCPUs (AMD EPYC).", "Our DFT code, HSE06 single point with band energies (48 atoms, 6 k-points, bands at 1 k-point): 4.8 min on 32 vCPUs (Intel Xeon).", "Our DFT code, r²SCAN single point with band energies (48 atoms, 30 k-points, bands at 4 k-points): 61 s on 16 vCPUs (Intel Xeon).", "Our DFT code, r²SCAN DFPT Γ-point phonons, permittivity and Born charges with their ground state (48 atoms, 24 k-points, further k-points of its own for the field's response): 38 min on 16 vCPUs (Intel Xeon).", "Our DFT code, r²SCAN DFPT Γ-point phonons with their ground state (48 atoms, 72 k-points): 70 min on 16 vCPUs (Intel Xeon).", "pydefect, finite-size charge corrections, 13 runs: 2 to 4 s each on 4 vCPUs (Intel Xeon), summing to 37 s.", "Its runs, timed or not, include those on the perfect crystal, and any on an element, but not those behind its hull of competing phases."]}}